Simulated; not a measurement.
{"material": "amorphous SiO₂/largely crystalline HfO₂ with an oxide layer of 75% Ge and 25% B", "family": "dipole layers between amorphous silica and largely crystalline hafnia", "design": {"dopant": "Ge", "codopant": "B", "share": 25}, "added_cations_1e14_per_cm2": {"B": 1.81, "Ge": 5.44}, "method": "Learned potentials made this structure. NEP89 quenched the two films, and PET-MAD relaxed them, and then, with every mass set to 25 u, melted the middle of the stack at 5000 K, held it at 3200 K for 4.5 ps, cooled it to 1400 K in 9 ps and then to 100 K, and relaxed it. r²SCAN at 500 eV (PAW, Γ point, dipole correction) then relaxed it for up to 12 steps, towards 0.12 eV/Å. Atoms tagged 0 stayed where the potentials put them, and those tagged 2 moved as one body. The undoped stacks' and crystalline oxides' values were calculated beforehand in the DFT code, with the same PAW files. A threshold shift is the vacuum step of a blank, which is the same stack with a layer of HfO₂, less this stack's.", "check_against_measurements": "This method missed its check: for six elements, differences between mean shifts were 0.32 V off, where 0.25 was allowed and predicting no change gives 0.44. That supports a large change's direction, and not its size. The other quantities are unchecked. No measured shift was compared for B. No measured shift was compared for Ge.", "limits": "There is no silicon channel, gate metal or fixed charge, and the layer was put at the interface by hand. The potentials have no explicit long-range electrostatics. PET-MAD's energies favour large dipoles more than r²SCAN's do, so it probably exaggerates differences between layers. The slab's free faces can set its gap. The melt's height is fixed by an assumed volume for each oxide, which the added thickness mostly repeats.", "note": "This is one small glass. Its step scatters from glass to glass by 0.6 to 1.2 V, depending on the layer, so only the mean of many is a prediction. A state's shares are as the DFT code divides it among the atoms, and another division would give other shares.", "zero_of_the_shifts": "The blank only adds HfO₂ to HfO₂, which should shift nothing, yet its vacuum step lies 0.26 ± 0.05 V from that of the stack with no layer, for an unknown cause. So the zero of these shifts is unsure by about that much, and those from the blank were mostly more negative than the measured ones. This layer's mean shift is negative from the blank and positive from the stack with no layer, so the calculation doesn't show which way it moves a threshold.", "threshold_shift_of_all_cells_V": {"mean": -0.161, "standard_error": 0.087, "cells": 124, "mean_from_the_stack_with_no_layer": 0.099}, "r2SCAN": {"vacuum_step_hafnia_less_silica_eV": -2.975, "slab_gap_eV": 2.84, "highest_filled_state_shares": {"O": 0.95, "Si": 0.04, "Hf": 0.0, "B": 0.0, "Ge": 0.0}, "lowest_empty_state_shares": {"O": 0.5, "Si": 0.01, "Hf": 0.17, "B": 0.02, "Ge": 0.3}, "threshold_shift_V": 2.207, "largest_force_left_eV_per_angstrom": 0.104, "dopants": {"B": {"effective_coordination_number": 2.92, "oxygen_bond_angstrom": 1.373, "share_of_its_oxygens_on_Si": 0.5, "share_of_its_oxygens_on_Hf": 0.5}, "Ge": {"effective_coordination_number": 4.32, "oxygen_bond_angstrom": 1.777, "share_of_its_oxygens_on_Si": 0.48, "share_of_its_oxygens_on_Hf": 0.44}}, "Si_O_Si_bridges": 40, "oxygens_on_one_Si": 16, "O_O_bonds": 0}, "structure_from_the_learned_potentials": {"cell_angstrom": [10.5, 10.5, 29.0], "elements": "O Si Si O O Si Si O O Si O O O O O O Si Si O O O O O Si O O O O O Si O O Si Si Si O O O O O Si O Si O O Si O Si O O O O O O Si Si Si O Si O Si O O O O O Si Si Si O O O O O Hf O O O O O Hf O Hf O Hf O O O O Hf O O O O O Hf O Hf Hf O Hf O O Hf Hf O O O O Hf O O Hf O O Hf Hf O Hf Hf O Hf Hf O O O Hf O O O O Hf O Hf O O Hf Hf O O O O O O O O O B O O O O O Ge Ge O B O Ge Ge O O Ge O O Ge O", "tags": "10001001011011011111001100001111101001110010110010011001110010110010011122221221212122121122222112222121121211221221121211111121211221122211111111111111111111111111111", "positions_angstrom": [[2.269, 10.464, 14.19], [0.858, 0.258, 6.585], [0.683, 7.931, 6.237], [0.767, 7.976, 7.867], [5.744, 2.7, 11.929], [5.648, 7.048, 6.492], [1.409, 3.101, 6.65], [3.117, 6.282, 10.924], [6.904, 7.275, 5.439], [5.711, 1.274, 11.12], [10.348, 9.733, 10.008], [8.52, 2.298, 8.112], [4.178, 0.917, 10.809], [6.335, 0.163, 12.123], [2.857, 6.079, 7.957], [6.404, 9.182, 9.56], [3.964, 6.879, 12.191], [3.036, 1.916, 11.393], [10.161, 3.593, 13.113], [2.15, 8.331, 9.689], [10.346, 3.455, 6.392], [1.143, 9.414, 5.703], [0.662, 3.004, 17.911], [9.73, 9.343, 11.448], [4.306, 6.373, 5.836], [8.108, 4.556, 6.891], [7.948, 8.412, 7.524], [8.141, 2.042, 5.639], [0.418, 8.96, 12.505], [7.656, 2.584, 9.448], [7.773, 4.372, 12.378], [0.336, 3.909, 10.346], [8.401, 6.646, 10.514], [8.178, 8.204, 5.903], [7.62, 0.419, 13.061], [1.36, 10.481, 8.108], [1.685, 6.778, 5.709], [3.012, 3.355, 10.582], [6.774, 6.702, 10.656], [4.939, 8.088, 11.71], [8.206, 0.493, 6.193], [6.148, 6.028, 7.64], [6.848, 3.253, 12.974], [6.993, 0.261, 7.288], [1.075, 5.669, 13.522], [5.727, 7.885, 10.305], [1.627, 2.932, 8.237], [8.802, 3.104, 6.716], [8.768, 8.142, 11.013], [5.395, 8.51, 7.221], [6.852, 3.969, 9.142], [8.622, 2.634, 10.729], [4.605, 7.395, 9.269], [9.749, 0.4, 6.707], [2.838, 5.842, 6.363], [1.536, 2.979, 9.881], [10.398, 4.762, 14.175], [8.503, 6.084, 8.975], [6.639, 9.308, 7.956], [1.596, 1.596, 6.017], [3.052, 1.339, 14.496], [2.412, 4.269, 6.077], [9.452, 5.784, 11.349], [6.555, 1.439, 9.753], [9.667, 7.594, 5.714], [8.064, 9.692, 5.198], [3.06, 6.983, 9.395], [0.899, 9.18, 8.958], [7.376, 5.182, 8.208], [2.349, 2.532, 15.332], [5.746, 10.275, 17.807], [1.564, 1.518, 10.752], [4.472, 6.506, 21.991], [4.142, 8.256, 23.802], [2.993, 10.006, 23.376], [6.951, 4.756, 23.755], [3.161, 3.176, 18.215], [9.395, 8.259, 23.799], [6.993, 10.01, 21.796], [6.267, 3.404, 17.924], [0.33, 1.256, 22.269], [8.158, 0.932, 19.489], [5.586, 4.756, 22.277], [1.346, 5.593, 18.007], [2.996, 3.006, 23.373], [1.698, 4.762, 23.752], [8.714, 1.245, 16.731], [6.999, 6.5, 21.794], [5.715, 1.336, 20.168], [6.588, 10.044, 19.558], [4.469, 3.006, 21.983], [4.468, 10.009, 21.991], [9.721, 6.51, 21.986], [1.697, 1.256, 23.742], [9.394, 4.762, 23.802], [1.763, 9.843, 19.54], [2.968, 8.339, 19.803], [8.249, 6.507, 23.379], [5.584, 1.259, 22.28], [9.392, 1.252, 23.797], [8.248, 3.008, 23.384], [2.935, 0.144, 18.129], [1.744, 3.01, 21.789], [1.774, 3.214, 19.714], [2.192, 4.024, 16.524], [7.0, 3.007, 21.797], [6.163, 6.112, 17.788], [9.72, 3.01, 21.993], [4.053, 8.693, 16.358], [9.789, 1.406, 18.353], [9.714, 10.007, 21.981], [6.953, 8.256, 23.747], [9.962, 4.821, 18.12], [1.744, 10.004, 21.788], [1.748, 6.506, 21.789], [7.113, 2.766, 19.676], [7.0, 6.704, 19.658], [4.138, 1.261, 23.801], [4.414, 6.832, 16.55], [2.996, 6.506, 23.377], [2.759, 6.009, 15.663], [4.556, 4.56, 18.729], [2.135, 6.553, 19.707], [5.897, 6.119, 15.182], [0.462, 4.694, 20.13], [8.161, 4.761, 16.472], [0.335, 4.761, 22.274], [9.636, 6.513, 16.783], [1.701, 8.258, 23.746], [4.524, 4.554, 16.586], [0.824, 1.333, 20.047], [8.248, 10.006, 23.378], [6.95, 1.261, 23.756], [9.594, 8.125, 18.192], [5.755, 8.231, 20.17], [4.141, 4.752, 23.796], [0.334, 8.26, 22.271], [5.582, 8.258, 22.277], [3.757, 6.385, 18.37], [3.154, 4.736, 20.206], [6.081, 4.743, 20.139], [8.016, 8.547, 19.273], [8.854, 6.185, 19.144], [0.967, 8.178, 15.119], [0.482, 8.034, 19.877], [8.668, 8.924, 16.655], [3.067, 7.582, 13.346], [8.936, 5.795, 15.855], [0.103, 9.982, 18.267], [0.335, 4.335, 15.706], [10.16, 0.174, 14.808], [7.505, 10.058, 14.435], [8.894, 3.275, 18.967], [6.378, 4.648, 16.53], [8.681, 10.342, 15.694], [6.068, 4.04, 14.273], [5.589, 5.342, 14.053], [4.283, 0.875, 15.51], [4.217, 10.344, 16.952], [1.885, 6.896, 14.397], [8.91, 0.033, 12.16], [3.283, 1.97, 13.011], [9.433, 4.016, 11.521], [7.633, 1.966, 13.577], [4.857, 5.714, 12.99], [0.789, 9.602, 14.087], [9.126, 5.78, 14.524]]}, "structure_after_r2SCAN": {"cell_angstrom": [10.5, 10.5, 29.0], "elements": "O Si Si O O Si Si O O Si O O O O O O Si Si O O O O O Si O O O O O Si O O Si Si Si O O O O O Si O Si O O Si O Si O O O O O O Si Si Si O Si O Si O O O O O Si Si Si O O O O O Hf O O O O O Hf O Hf O Hf O O O O Hf O O O O O Hf O Hf Hf O Hf O O Hf Hf O O O O Hf O O Hf O O Hf Hf O Hf Hf O Hf Hf O O O Hf O O O O Hf O Hf O O Hf Hf O O O O O O O O O B O O O O O Ge Ge O B O Ge Ge O O Ge O O Ge O", "tags": "10001001011011011111001100001111101001110010110010011001110010110010011122221221212122121122222112222121121211221221121211111121211221122211111111111111111111111111111", "positions_angstrom": [[1.937, 10.324, 14.398], [0.858, 0.258, 6.585], [0.683, 7.931, 6.237], [0.767, 7.976, 7.867], [5.466, 2.582, 11.821], [5.648, 7.048, 6.492], [1.409, 3.101, 6.65], [2.988, 6.218, 10.825], [6.904, 7.275, 5.439], [5.488, 1.216, 10.918], [10.238, 9.667, 9.933], [8.52, 2.298, 8.112], [3.965, 0.848, 10.583], [6.124, 0.078, 11.881], [2.857, 6.079, 7.957], [6.387, 9.144, 9.564], [3.808, 6.792, 12.104], [2.812, 1.754, 11.288], [9.901, 3.394, 13.022], [2.128, 8.353, 9.712], [10.346, 3.455, 6.392], [1.143, 9.414, 5.703], [0.216, 2.771, 17.717], [9.614, 9.309, 11.37], [4.306, 6.373, 5.836], [8.108, 4.556, 6.891], [7.948, 8.412, 7.524], [8.141, 2.042, 5.639], [0.316, 8.999, 12.432], [7.535, 2.516, 9.37], [7.506, 4.213, 12.302], [0.058, 3.756, 10.239], [8.308, 6.573, 10.532], [8.178, 8.204, 5.903], [7.361, 0.287, 12.884], [1.36, 10.481, 8.108], [1.685, 6.778, 5.709], [2.752, 3.281, 10.673], [6.684, 6.667, 10.657], [4.819, 8.003, 11.708], [8.206, 0.493, 6.193], [6.148, 6.028, 7.64], [6.576, 3.096, 12.875], [6.993, 0.261, 7.288], [0.754, 5.519, 13.383], [5.657, 7.865, 10.304], [1.627, 2.932, 8.237], [8.802, 3.104, 6.716], [8.722, 8.035, 11.051], [5.395, 8.51, 7.221], [6.852, 3.969, 9.142], [8.389, 2.422, 10.729], [4.544, 7.416, 9.254], [9.749, 0.4, 6.707], [2.838, 5.842, 6.363], [1.342, 2.91, 9.848], [10.062, 4.62, 14.028], [8.476, 6.09, 8.985], [6.639, 9.308, 7.956], [1.596, 1.596, 6.017], [2.773, 1.195, 14.422], [2.412, 4.269, 6.077], [9.247, 5.616, 11.39], [6.332, 1.449, 9.566], [9.667, 7.594, 5.714], [8.064, 9.692, 5.198], [3.005, 6.992, 9.35], [0.899, 9.18, 8.958], [7.376, 5.182, 8.208], [2.064, 2.486, 15.081], [5.335, 10.059, 17.648], [1.351, 1.398, 10.624], [4.001, 6.258, 21.768], [3.671, 8.008, 23.578], [2.522, 9.758, 23.152], [6.48, 4.508, 23.532], [2.727, 2.991, 17.988], [8.924, 8.011, 23.576], [6.523, 9.762, 21.573], [5.846, 3.185, 17.689], [-0.141, 1.008, 22.046], [7.734, 0.708, 19.321], [5.116, 4.508, 22.054], [0.901, 5.398, 17.813], [2.526, 2.758, 23.15], [1.228, 4.514, 23.528], [8.192, 1.037, 16.582], [6.528, 6.252, 21.571], [5.268, 1.098, 19.957], [6.182, 9.8, 19.376], [3.999, 2.758, 21.759], [3.997, 9.761, 21.768], [9.25, 6.262, 21.763], [1.226, 1.008, 23.518], [8.923, 4.514, 23.579], [1.295, 9.618, 19.328], [2.505, 8.118, 19.572], [7.779, 6.259, 23.156], [5.114, 1.011, 22.057], [8.921, 1.004, 23.574], [7.777, 2.76, 23.161], [2.507, -0.018, 17.982], [1.273, 2.762, 21.566], [1.335, 2.972, 19.485], [1.834, 3.915, 16.323], [6.529, 2.759, 21.574], [5.755, 5.888, 17.623], [9.249, 2.762, 21.77], [3.628, 8.529, 16.228], [9.34, 1.192, 18.151], [9.243, 9.759, 21.758], [6.482, 8.008, 23.524], [9.519, 4.585, 17.885], [1.273, 9.756, 21.565], [1.278, 6.258, 21.566], [6.663, 2.527, 19.45], [6.586, 6.472, 19.456], [3.668, 1.013, 23.578], [4.051, 6.678, 16.386], [2.525, 6.258, 23.154], [2.398, 5.874, 15.506], [4.13, 4.354, 18.523], [1.695, 6.318, 19.491], [5.573, 5.963, 15.063], [0.019, 4.44, 19.914], [7.766, 4.588, 16.294], [-0.136, 4.513, 22.051], [9.223, 6.352, 16.577], [1.23, 8.01, 23.523], [4.12, 4.387, 16.386], [0.353, 1.098, 19.849], [7.777, 9.758, 23.154], [6.479, 1.013, 23.533], [9.147, 7.91, 17.987], [5.31, 7.987, 19.952], [3.67, 4.504, 23.573], [-0.137, 8.012, 22.048], [5.111, 8.01, 22.054], [3.334, 6.166, 18.177], [2.713, 4.503, 20.002], [5.639, 4.488, 19.938], [7.598, 8.304, 19.125], [8.428, 5.954, 18.928], [0.62, 7.984, 14.985], [0.029, 7.818, 19.681], [8.104, 8.729, 16.531], [2.862, 7.426, 13.269], [8.531, 5.623, 15.66], [-0.34, 9.76, 18.034], [-0.044, 4.19, 15.57], [9.783, -0.031, 14.836], [7.158, 9.847, 14.198], [8.439, 3.053, 18.755], [5.979, 4.43, 16.316], [8.214, 10.132, 15.548], [5.772, 3.877, 14.191], [5.315, 5.195, 13.929], [3.986, 0.796, 15.47], [3.8, 10.176, 16.822], [1.576, 6.766, 14.209], [8.719, -0.051, 12.077], [3.065, 1.606, 12.89], [9.185, 3.844, 11.447], [7.328, 1.8, 13.492], [4.64, 5.556, 12.842], [0.473, 9.494, 14.089], [8.759, 5.597, 14.34]]}, "run_times": ["melt and quench of 2 cells with the learned potential PET-MAD, 64 runs (167 atoms): 2,628 to 5,734 s each on 4 vCPUs (AMD EPYC, Intel Xeon).", "r²SCAN relaxation, 127 runs (167 atoms): 89 to 947 s each on 16 vCPUs (AMD EPYC, Intel Xeon).", "HSE06 single point, 4 runs (167 atoms): 550 to 1,149 s each on 16 vCPUs (AMD EPYC, Intel Xeon)."]}